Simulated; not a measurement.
{"material": "amorphous Ta₅₆Ti₄₄ oxide", "family": "amorphous high-κ oxides", "design": {"base": "Ta", "second": "Ti", "second_percent": 44, "third": null, "third_percent": 0, "fourth": null, "fourth_percent": 0, "nitrogen": 0}, "nominal_atomic_percent": {"O": 69.51, "Ta": 17.07, "Ti": 13.41}, "method": "One cell of this glass, which learned potentials quenched from the melt and DFT then relaxed. One cell's values scatter about the glass's. Springs kept the hot anions from pairing. So fast a quench leaves more disorder than a real glass has, and the composition may really crystallise or unmix. VASP then calculated the cells in r²SCAN+rVV10 at one k-point, without spin. A cell counts as relaxed if no force is over 0.15 eV/Å. A learned potential proposes how the ions follow a strain or a field, and directions in which it slides are pinned. That can leave one cell's modulus a fifth too high. The moduli are Voigt's averages, an upper bound. Neighbours are counted within 1.32 times the cation's usual distance to its three nearest anions, and their means are over the cations. The mean bond length averages each kind of bond's median. The formation energy is from the elements' crystals and molecules, whose runs had their own cutoff and k-meshes, with no correction. The electrons' responses are plain r²SCAN's. The spectrum is of independent electrons on a finer mesh, with the empty bands raised by HSE06's shift. Tauc's line is fitted where α is 30,000 to 200,000 per cm, and no gap is given where it ends well below the cells' lowest transitions. The index is at 633 nm, from ε∞ in a finite field, with that spectrum's dispersion.", "check_against_measurements": {"summary": "Against measurements on dense films and bulk glasses of oxides and oxynitrides, this method's mean error, and its root-mean-square error in a change, were: density 1% low and 5% (45 cases); Young's modulus 18% low and 21% (29 cases); index 1% high and 3% (34 cases); dielectric constant κ 3% low and 37% (76 cases); Tauc gap 13% low and 23% (31 cases, and 1 with no value). Over amorphous materials of all sorts, they were 1% high and 2% for 50 bond lengths, and 1% high and 13% for 53 coordination numbers. No formation energy or thermal conductivity was compared.", "properties": {"density": {"bar": "met", "least_change_taken_as_resolved": "12%"}, "Young's modulus": {"bar": "missed, with an error in a change of 21% (23% among films), against a bar of 11% and 64% for predicting no change", "least_change_taken_as_resolved": "26%"}, "refractive index": {"bar": "missed, with an error in a change of 4.1% among films, against a bar of 3.5% and 19% for predicting no change", "least_change_taken_as_resolved": "7%"}, "dielectric constant κ": {"bar": "missed, with an error in a change of 37% (45% among films), against a bar of 15% and 90% for predicting no change", "least_change_taken_as_resolved": "57%"}, "Tauc gap": {"bar": "missed, with an error in a change of 23%, against a bar of 9% and 39% for predicting no change", "least_change_taken_as_resolved": "26%"}, "mean bond length": {"bar": "missed, with an error in a change of 2.7% among films, against a bar of 2% and 22% for predicting no change", "least_change_taken_as_resolved": "4%"}, "mean coordination number": {"bar": "missed, with an error in a change of 13% (15% among films), against a bar of 10% and 69% for predicting no change", "least_change_taken_as_resolved": "17%"}}}, "atoms_in_the_cell": {"O": 71, "Ta": 18, "Ti": 13}, "density_g_per_cm3": 6.741, "youngs_modulus_gpa": 116.411, "mean_coordination": 5.774, "mean_bond_length_angstrom": 1.96, "formation_energy_ev_per_atom": -3.133, "static_dielectric_constant": 24.522, "refractive_index": 2.288, "tauc_gap_ev": 4.159, "bulk_modulus_gpa": 91.454, "shear_modulus_gpa": 45.196, "electronic_dielectric_constant": 4.973, "hse06_gap_between_levels_at_gamma_ev": 4.233, "failures": [], "structure_from_the_learned_potential": {"cubic_cell_side_angstrom": 10.734, "positions_angstrom": {"O": [[8.419, 0.572, 6.377], [0.721, 0.756, 6.992], [8.585, 3.559, 10.618], [9.488, 9.111, 7.025], [3.581, 10.064, 2.499], [10.663, 6.666, 6.136], [3.13, 1.618, 7.437], [1.016, 9.457, 8.55], [5.897, 0.556, 1.862], [3.54, 8.945, 9.345], [9.998, 7.323, 9.106], [5.572, 8.638, 1.09], [7.634, 8.073, 8.409], [9.107, 5.942, 0.144], [6.76, 2.744, 6.033], [7.757, 5.477, 2.289], [0.033, 9.56, 0.499], [0.789, 10.542, 2.878], [9.227, 10.046, 4.217], [6.013, 0.727, 7.628], [7.284, 1.222, 10.677], [1.484, 6.623, 8.901], [6.105, 5.455, 5.839], [5.607, 3.902, 3.712], [3.682, 7.317, 2.071], [9.391, 3.549, 6.798], [3.698, 2.944, 5.555], [6.481, 9.945, 9.578], [1.522, 3.581, 6.875], [4.026, 8.614, 4.683], [4.062, 2.036, 2.883], [5.994, 3.614, 10.201], [10.265, 1.601, 10.491], [1.181, 6.495, 1.063], [5.55, 0.753, 4.822], [7.517, 5.098, 8.328], [9.059, 10.47, 9.034], [1.741, 1.93, 1.495], [8.602, 0.134, 1.638], [2.483, 0.379, 4.856], [7.682, 1.444, 3.921], [5.117, 3.294, 7.876], [2.526, 4.41, 2.295], [5.285, 7.035, 8.048], [9.908, 2.562, 2.369], [0.799, 9.141, 5.735], [10.586, 4.374, 9.097], [10.404, 1.727, 5.082], [8.414, 6.701, 4.652], [8.232, 8.652, 0.563], [7.173, 2.952, 1.815], [3.693, 5.285, 7.668], [3.725, 6.303, 10.231], [1.73, 0.785, 9.743], [8.317, 4.081, 4.36], [3.618, 10.019, 7.021], [6.672, 9.392, 3.356], [3.309, 5.622, 4.262], [1.775, 2.696, 3.973], [6.84, 9.355, 6.159], [5.341, 5.108, 1.378], [0.119, 5.064, 3.487], [9.838, 7.91, 2.812], [5.809, 6.931, 3.457], [6.653, 6.446, 10.51], [2.507, 3.391, 9.587], [0.526, 4.08, 0.707], [4.455, 0.993, 9.724], [7.828, 2.355, 8.478], [2.382, 7.742, 6.973], [1.37, 7.382, 3.829]], "Ta": [[10.005, 9.672, 2.25], [6.89, 10.085, 0.675], [3.703, 3.882, 3.841], [7.204, 4.717, 0.662], [3.189, 0.039, 8.777], [7.578, 9.875, 7.876], [5.76, 5.241, 7.584], [1.654, 2.018, 5.89], [0.408, 7.896, 7.569], [10.352, 6.684, 4.26], [2.56, 0.767, 2.932], [8.568, 2.593, 5.374], [4.955, 8.591, 3.053], [7.043, 5.593, 4.049], [10.167, 10.525, 5.848], [3.444, 7.192, 8.583], [6.173, 1.981, 9.316], [0.224, 5.843, 10.303]], "Ti": [[7.227, 10.409, 4.747], [8.237, 7.414, 9.983], [2.273, 6.297, 2.672], [5.262, 1.802, 6.297], [8.892, 3.836, 8.502], [3.073, 3.552, 7.922], [4.964, 6.68, 0.725], [0.69, 3.527, 2.526], [6.087, 1.953, 2.974], [10.71, 10.549, 9.73], [2.724, 9.226, 5.745], [8.768, 2.08, 1.003], [1.201, 2.528, 10.583]]}}, "structure_relaxed_by_dft": {"cubic_cell_side_angstrom": 10.73, "positions_angstrom": {"O": [[8.431, 0.569, 6.376], [0.71, 0.757, 7.007], [8.585, 3.541, 10.624], [9.496, 9.1, 7.027], [3.575, 10.076, 2.482], [10.668, 6.653, 6.155], [3.116, 1.615, 7.437], [1.036, 9.463, 8.549], [5.896, 0.576, 1.87], [3.53, 8.924, 9.344], [10.013, 7.34, 9.146], [5.552, 8.645, 1.082], [7.645, 8.04, 8.373], [9.073, 5.922, 0.114], [6.754, 2.717, 6.02], [7.764, 5.477, 2.299], [0.035, 9.559, 0.486], [0.786, 10.531, 2.867], [9.225, 10.023, 4.205], [6.019, 0.721, 7.631], [7.264, 1.216, 10.673], [1.478, 6.611, 8.887], [6.115, 5.443, 5.848], [5.611, 3.918, 3.71], [3.677, 7.32, 2.074], [9.414, 3.511, 6.812], [3.702, 2.932, 5.547], [6.499, 9.897, 9.575], [1.522, 3.588, 6.863], [4.028, 8.634, 4.676], [4.062, 2.046, 2.891], [5.995, 3.644, 10.184], [10.257, 1.608, 10.496], [1.172, 6.495, 1.066], [5.556, 0.743, 4.809], [7.545, 5.094, 8.326], [9.059, 10.473, 9.017], [1.73, 1.948, 1.493], [8.591, 0.14, 1.644], [2.486, 0.389, 4.856], [7.694, 1.445, 3.918], [5.112, 3.272, 7.87], [2.531, 4.417, 2.29], [5.289, 7.023, 8.062], [9.903, 2.557, 2.389], [0.801, 9.136, 5.74], [10.608, 4.337, 9.114], [10.415, 1.71, 5.065], [8.415, 6.733, 4.658], [8.231, 8.652, 0.595], [7.179, 2.963, 1.819], [3.694, 5.282, 7.66], [3.706, 6.281, 10.229], [1.719, 0.817, 9.733], [8.322, 4.099, 4.396], [3.629, 10.023, 7.021], [6.681, 9.396, 3.308], [3.3, 5.635, 4.273], [1.774, 2.702, 3.974], [6.856, 9.354, 6.138], [5.346, 5.124, 1.386], [0.128, 5.067, 3.497], [9.829, 7.883, 2.791], [5.811, 6.946, 3.465], [6.648, 6.465, 10.508], [2.503, 3.408, 9.578], [0.515, 4.093, 0.724], [4.459, 0.964, 9.725], [7.821, 2.346, 8.48], [2.386, 7.746, 6.969], [1.368, 7.406, 3.833]], "Ta": [[9.989, 9.655, 2.242], [6.883, 10.086, 0.688], [3.7, 3.894, 3.834], [7.224, 4.736, 0.657], [3.17, 0.016, 8.784], [7.584, 9.863, 7.874], [5.775, 5.232, 7.599], [1.655, 2.008, 5.892], [0.401, 7.895, 7.569], [10.355, 6.689, 4.27], [2.539, 0.776, 2.926], [8.568, 2.579, 5.374], [4.947, 8.597, 3.033], [7.05, 5.609, 4.061], [10.171, 10.52, 5.84], [3.431, 7.165, 8.569], [6.155, 1.996, 9.312], [0.22, 5.837, 10.297]], "Ti": [[7.243, 10.393, 4.719], [8.231, 7.436, 9.973], [2.26, 6.302, 2.675], [5.249, 1.777, 6.287], [8.902, 3.816, 8.506], [3.066, 3.554, 7.914], [4.948, 6.682, 0.712], [0.678, 3.526, 2.536], [6.073, 1.971, 2.986], [10.716, 10.557, 9.725], [2.73, 9.233, 5.741], [8.743, 2.07, 1.022], [1.181, 2.556, 10.574]]}}, "run_times": ["melt and quench on the learned potential PET-MAD-S 1.6 (with VASP's single points, to correct its pressure), 6 runs (98 to 102 atoms): 7,390 to 12,454 s each on 4 vCPUs (AMD EPYC).", "r²SCAN+rVV10 relaxation in VASP, 6 runs (98 to 102 atoms): 874 to 1,801 s each on 16 vCPUs (AMD EPYC).", "r²SCAN response to a field in VASP, 4 runs (98 to 102 atoms): 1,545 to 3,071 s each on 16 vCPUs (AMD EPYC).", "r²SCAN+rVV10 force constants in VASP, 4 runs (98 to 102 atoms): 515 to 866 s each on 16 vCPUs (AMD EPYC).", "r²SCAN+rVV10 elastic constants in VASP, 6 runs (98 to 102 atoms): 950 to 1,437 s each on 16 vCPUs (AMD EPYC).", "HSE06 levels in VASP, 4 runs (98 to 102 atoms): 228 to 452 s each on 16 vCPUs (AMD EPYC, Intel Xeon).", "r²SCAN optical spectrum in VASP, 4 runs (98 to 102 atoms): 509 to 1,140 s each on 16 vCPUs (AMD EPYC, Intel Xeon).", "r²SCAN response to a field in VASP (again, by damped steps, as the Born charges had missed their sum rule) (98 atoms): 3,509 s on 16 vCPUs (AMD EPYC)."]}